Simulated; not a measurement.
{"material": "HfO2 with Ce on 12.5% of the cation sites, with the dopants filling adjacent cation planes in turn, normal to the polar phase's a axis, stress-free", "wanted": "its permittivity, stiffness and piezoelectric constants", "series": ["HfO2 with 4 Ce on cation sites, in a cell of 32 formula units, stress-free: the dopants' arrangement changes", "HfO2 with 4 X on cation sites, in a cell of 32 formula units, with the dopants filling adjacent cation planes in turn, normal to the polar phase's a axis, stress-free: the element X changes"], "method": "Plane-wave PAW DFT in our DFT code, at 0 K, in a neutral periodic cell of 32 formula units, Hf28Ce4O64, with a smooth cutoff centred at 570 eV (510 in HSE06). Structures were searched with the learned potential PET-MAD, and relaxed on the forces of r²SCAN+rVV10. The search for the tetragonal phase leans against forms in which Hf and Zr lose their eighth bond, so such a form can lie lower. The cell's edges are relaxed and its angles held, but for the monoclinic one. Values in r²SCAN, PBEsol, LDA and HSE06 are each relaxed again in that functional, on its own lattice. Gaps are between the last filled and the first empty level on four k-points that include Γ, after a search for lower electronic states. Optical permittivities and Born charges are by perturbation theory, on k-points that our DFT code refines. The ions' harmonic response, the stiffness and the Berry phases are by finite differences on the k-point (¼, ¼, ¼), and in HSE06 on those four points.", "definitions": "Permittivities are relative and at fixed strain, stiffnesses are at fixed field, and piezoelectric constants are the proper ones. All are those of one domain, with no part from moving walls, hopping defects or a change of phase. Axes 1, 2 and 3 are x, y and z, which lie along or near each cell's a, b and c. In the polar phase a is the long axis, and c points along the polarisation as counted from the fluorite structure. The tetragonal phase has a cell like the fluorite's, and its fourfold axis is that of its largest shift, which is usually a. d33f is along c, with the plane across it clamped. A mean is a third of the trace. The effective polar frequency is that at which one vibration with all the Born charges' strength would give the ions' part of the permittivity. The shifts are means along axis 3, for a field or a strain along it, and linearity is tested only there. Coordinations are Hoppe's effective ones.", "known_errors": ["Mean errors of r²SCAN+rVV10 against measurements at room temperature, with marks that were set beforehand: monoclinic and polar fluorites' static permittivity, 17% on 4 values (mark 25%); bulk yttria-stabilised zirconia's static permittivity, 21% on 4 values (mark 20%) and 44% on 1 change with doping, which misses; doped tetragonal and cubic films' static permittivity, 41% on 6 values (mark 25%), which misses; yttria-stabilised zirconia's optical permittivity, 9% on 1 value (mark 10%).", "For HfO2 and its alloys alone, the sizes were off by these amounts: static permittivity −31 to +145% (8 values).", "For ZrO2 and its alloys alone, the sizes were off by these amounts: static permittivity −11 to +27% (6 values); optical permittivity +9% (1 value).", "Laboratories differ by up to about half on these permittivities. Stiffnesses, piezoelectric constants, strained films and uncompensated vacancies weren't checked against measurements.", "Against denser k-meshes, in one or two doped cells, the semilocal permittivities, stiffnesses and e33 moved by 0.2% at most, and the shears' e by under 2%, but the one k-point splits tetragonal HfO2's two equal principal values by up to 6%.", "In 16 polar cells VASP, along our DFT code's patterns of shifts, differed on average by 2.9% in the ions' part of ε33, 3.7% in e33 and 0.6% in C33.", "In 3 doped hafnias, the standard deviation between two or three quasi-random arrangements was 0 to 2% in the monoclinic phase's mean static permittivity, 1 to 5% in the polar one's, 18 to 39% in the tetragonal one's and 7 to 43% in e33.", "In 5 doped zirconias, the standard deviation between two or three quasi-random arrangements was 0 to 1% in the monoclinic phase's mean static permittivity, 1 to 10% in the polar one's, 2 to 7% in the tetragonal one's and 3 to 32% in e33."], "phases": {"polar orthorhombic (Pca2₁)": {"mean_static_permittivity": {"r²SCAN+rVV10": 23.4, "r²SCAN": 24.2, "PBEsol": 25.0, "LDA": 23.7, "HSE06": 23.3}, "static_permittivity_11_22_33": {"r²SCAN+rVV10": [20.6, 24.9, 24.8], "r²SCAN": [21.1, 26.0, 25.6], "PBEsol": [21.9, 27.0, 26.0], "LDA": [20.8, 25.6, 24.7], "HSE06": [20.1, 24.8, 25.0]}, "mean_optical_permittivity": {"r²SCAN+rVV10": 5.03, "r²SCAN": 5.01, "PBEsol": 5.5, "LDA": 5.53, "HSE06": 4.57}, "e33_C_per_m2": {"r²SCAN+rVV10": -1.8, "r²SCAN": -1.62, "PBEsol": -1.71, "LDA": -1.94, "HSE06": -1.6}, "e31_C_per_m2": {"r²SCAN+rVV10": -1.58, "r²SCAN": -1.82, "PBEsol": -1.51, "LDA": -1.28, "HSE06": -1.89}, "e32_C_per_m2": {"r²SCAN+rVV10": -1.66, "r²SCAN": -1.64, "PBEsol": -1.58, "LDA": -1.59, "HSE06": -1.62}, "e15_C_per_m2": {"r²SCAN+rVV10": -0.2, "r²SCAN": -0.26, "PBEsol": -0.18, "LDA": -0.12, "HSE06": -0.29}, "e24_C_per_m2": {"r²SCAN+rVV10": 0.64, "r²SCAN": 0.62, "PBEsol": 0.68, "LDA": 0.72, "HSE06": 0.54}, "d33_pm_per_V": {"r²SCAN+rVV10": -3.4, "r²SCAN": -2.6, "PBEsol": -3.3, "LDA": -4.2, "HSE06": -2.4}, "d31_pm_per_V": {"r²SCAN+rVV10": -2.2, "r²SCAN": -3.5, "PBEsol": -2.2, "LDA": -0.9, "HSE06": -3.9}, "d32_pm_per_V": {"r²SCAN+rVV10": -2.3, "r²SCAN": -2.1, "PBEsol": -2.3, "LDA": -2.2, "HSE06": -1.9}, "d15_pm_per_V": {"r²SCAN+rVV10": -2.1, "r²SCAN": -3.0, "PBEsol": -2.2, "LDA": -1.2, "HSE06": -3.4}, "d24_pm_per_V": {"r²SCAN+rVV10": 6.9, "r²SCAN": 6.9, "PBEsol": 7.9, "LDA": 7.9, "HSE06": 5.8}, "d33f_pm_per_V": {"r²SCAN+rVV10": -4.88, "r²SCAN": -4.33, "PBEsol": -4.79, "LDA": -5.32, "HSE06": -4.11}, "C11_C22_C33_GPa": {"r²SCAN+rVV10": [375, 390, 370], "r²SCAN": [354, 389, 375], "PBEsol": [359, 375, 357], "LDA": [393, 393, 365], "HSE06": [350, 401, 389]}, "C23_C13_C12_GPa": {"r²SCAN+rVV10": [129, 115, 156], "r²SCAN": [129, 108, 145], "PBEsol": [127, 116, 151], "LDA": [134, 130, 169], "HSE06": [131, 105, 142]}, "C44_C55_C66_GPa": {"r²SCAN+rVV10": [93, 91, 127], "r²SCAN": [91, 84, 121], "PBEsol": [86, 83, 119], "LDA": [91, 92, 128], "HSE06": [94, 82, 121]}, "Hill_bulk_and_shear_moduli_GPa": {"r²SCAN+rVV10": [214, 110], "r²SCAN": [209, 107], "PBEsol": [208, 103], "LDA": [223, 109], "HSE06": [210, 108]}, "gap_eV": {"r²SCAN+rVV10": 2.28, "r²SCAN": 2.23, "PBEsol": 2.0, "LDA": 2.06, "HSE06": 3.98}, "lattice_constants_A": {"r²SCAN+rVV10": [5.276, 5.073, 5.093], "r²SCAN": [5.293, 5.086, 5.11], "PBEsol": [5.27, 5.073, 5.092], "LDA": [5.223, 5.034, 5.047], "HSE06": [5.288, 5.085, 5.11]}, "what_explains_them_in_r²SCAN+rVV10": {"volume_per_cation_site_A3": 34.08, "density_g_per_cm3": 10.021, "by_element": {"Ce": {"coordination": 6.7, "bond_A": 2.261, "bader_charge_e": 2.41, "mean_born_charge_e": 5.48, "shift_against_O_pm_per_MV_per_cm": 1.08, "shift_against_O_pm_per_percent_of_strain": -2.1}, "Hf": {"coordination": 6.8, "bond_A": 2.137, "bader_charge_e": 2.73, "mean_born_charge_e": 5.27, "shift_against_O_pm_per_MV_per_cm": 0.77, "shift_against_O_pm_per_percent_of_strain": -1.14}, "O": {"coordination": 3.4, "bond_A": 2.147, "bader_charge_e": -1.35, "mean_born_charge_e": -2.65}}, "anions'_mean_polar_shift_A": 0.282, "effective_polar_frequency_per_cm": 295, "ions'_part_of_the_permittivity_33": {"linear": 19.8, "between fields of ±1 MV/cm": 19.8}, "with_the_ions_clamped": {"e33_C_per_m2": 0.63, "C33_GPa": 430}, "ions'_part_of_e33_C_per_m2": {"linear": -2.44, "between strains of ±0.5%": -2.44}}}, "tetragonal (P4₂/nmc)": {"not_found": "It distorted past our own limits for counting it as that phase. It ended 0.43 Å rms from the pure tetragonal phase, with 6 atoms over 0.7 Å from its sites, and 15% of the way to the polar phase."}, "monoclinic (P2₁/c)": {"mean_static_permittivity": {"r²SCAN+rVV10": 19.1, "r²SCAN": 19.5, "PBEsol": 20.1, "LDA": 19.2, "HSE06": 18.7}, "static_permittivity's_principal_values": {"r²SCAN+rVV10": [15.9, 19.8, 21.7], "r²SCAN": [16.3, 20.1, 22.1], "PBEsol": [16.7, 20.6, 22.9], "LDA": [15.9, 19.7, 21.9], "HSE06": [15.9, 19.1, 21.0]}, "mean_optical_permittivity": {"r²SCAN+rVV10": 4.87, "r²SCAN": 4.82, "PBEsol": 5.28, "LDA": 5.32, "HSE06": 4.4}, "Hill_bulk_and_shear_moduli_GPa": {"r²SCAN+rVV10": [168, 94]}, "gap_eV": {"r²SCAN+rVV10": 2.31, "r²SCAN": 2.26, "PBEsol": 2.04, "LDA": 2.09, "HSE06": 4.01}, "lattice_constants_A": {"r²SCAN+rVV10": [5.293, 5.148, 5.226], "r²SCAN": [5.339, 5.174, 5.222], "PBEsol": [5.311, 5.157, 5.215], "LDA": [5.248, 5.109, 5.179], "HSE06": [5.351, 5.183, 5.209]}, "what_explains_them_in_r²SCAN+rVV10": {"angles_deg": [90.0, 90.0, 98.7], "volume_per_cation_site_A3": 35.19, "density_g_per_cm3": 9.707, "by_element": {"Ce": {"coordination": 6.6, "bond_A": 2.253, "bader_charge_e": 2.41, "mean_born_charge_e": 5.46, "shift_against_O_pm_per_MV_per_cm": 0.7}, "Hf": {"coordination": 6.7, "bond_A": 2.132, "bader_charge_e": 2.72, "mean_born_charge_e": 5.2, "shift_against_O_pm_per_MV_per_cm": 0.53}, "O": {"coordination": 3.4, "bond_A": 2.144, "bader_charge_e": -1.34, "mean_born_charge_e": -2.62}}, "effective_polar_frequency_per_cm": 330, "ions'_part_of_the_permittivity_33": {"linear": 14.8, "between fields of ±1 MV/cm": 14.8}}}}, "changes": {"from": "HfO2 with Ce on 12.5% of the cation sites, stress-free", "the polar phase's mean static permittivity": {"r²SCAN+rVV10": -0.1, "r²SCAN": -0.1, "PBEsol": 0.0, "LDA": -0.1, "HSE06": -0.1, "methods_agree_on_the_sign": "too close to tell"}, "the polar phase's e33, in C/m²": {"r²SCAN+rVV10": -0.23, "r²SCAN": -0.2, "PBEsol": -0.24, "LDA": -0.34, "HSE06": -0.17, "methods_agree_on_the_sign": "yes"}, "the polar phase's d33 with its plane clamped, in pm/V": {"r²SCAN+rVV10": -0.81, "r²SCAN": -0.67, "PBEsol": -0.86, "LDA": -1.2, "HSE06": -0.52, "methods_agree_on_the_sign": "yes"}, "the monoclinic phase's mean static permittivity": {"r²SCAN+rVV10": 0.0, "r²SCAN": -0.1, "PBEsol": 0.0, "LDA": 0.0, "HSE06": 0.0, "methods_agree_on_the_sign": "too close to tell"}}, "r²SCAN+rVV10_structure_of_the_polar_phase": {"cell_A": [[10.553, 0.0, 0.0], [0.0, 10.147, 0.0], [0.0, 0.0, 10.186]], "fractional_positions": {"Ce": "0.9869 0.9958 0.9954; 0.9904 0.9978 0.4985; 0.0108 0.7474 0.7438; 0.0135 0.2598 0.2518", "Hf": "0.0160 0.7545 0.2480; 0.9837 0.4907 0.0034; 0.9822 0.4899 0.4992; 0.0167 0.2650 0.7519; 0.7598 0.9939 0.7466; 0.7606 0.9857 0.2499; 0.7318 0.7586 0.0008; 0.7322 0.7592 0.5018; 0.7638 0.4873 0.7523; 0.7624 0.4950 0.2484; 0.7289 0.2606 0.0010; 0.7278 0.2613 0.5001; 0.4831 0.9913 0.0002; 0.4830 0.9926 0.5008; 0.5168 0.7579 0.7503; 0.5164 0.7581 0.2506; 0.4846 0.4930 0.0010; 0.4845 0.4922 0.5006; 0.5156 0.2576 0.7510; 0.5158 0.2572 0.2503; 0.2699 0.9897 0.7514; 0.2695 0.9883 0.2506; 0.2371 0.7570 0.0011; 0.2395 0.7552 0.4946; 0.2699 0.4904 0.7515; 0.2696 0.4917 0.2512; 0.2391 0.2619 0.9978; 0.2381 0.2634 0.5045", "O": "0.8549 0.8607 0.8751; 0.8694 0.8577 0.6239; 0.8639 0.8465 0.3727; 0.8752 0.8481 0.1282; 0.9308 0.5741 0.8261; 0.8237 0.5966 0.5786; 0.9353 0.5845 0.3150; 0.8150 0.5913 0.0692; 0.8656 0.3482 0.8770; 0.8814 0.3581 0.6275; 0.8574 0.3643 0.3816; 0.8756 0.3626 0.1228; 0.9311 0.0897 0.7966; 0.8064 0.0951 0.5663; 0.9304 0.0745 0.3029; 0.8101 0.0962 0.0740; 0.6126 0.8940 0.8743; 0.6294 0.8958 0.6236; 0.6157 0.8937 0.3752; 0.6306 0.8947 0.1237; 0.6848 0.6590 0.8201; 0.5689 0.6581 0.5712; 0.6820 0.6594 0.3220; 0.5674 0.6589 0.0732; 0.6159 0.3946 0.8752; 0.6319 0.3956 0.6255; 0.6127 0.3944 0.3743; 0.6306 0.3951 0.1256; 0.6797 0.1605 0.8217; 0.5623 0.1616 0.5719; 0.6831 0.1600 0.3203; 0.5631 0.1604 0.0701; 0.3695 0.8534 0.8755; 0.3875 0.8560 0.6245; 0.3700 0.8556 0.3744; 0.3862 0.8558 0.1251; 0.4367 0.5896 0.8214; 0.3196 0.5900 0.5723; 0.4339 0.5919 0.3239; 0.3208 0.5906 0.0713; 0.3692 0.3559 0.8741; 0.3844 0.3561 0.6255; 0.3684 0.3541 0.3748; 0.3847 0.3557 0.1246; 0.4322 0.0913 0.8226; 0.3164 0.0911 0.5722; 0.4346 0.0892 0.3200; 0.3142 0.0898 0.0713; 0.1296 0.8920 0.8733; 0.1459 0.8880 0.6237; 0.1232 0.8850 0.3698; 0.1398 0.8873 0.1288; 0.1886 0.6517 0.8262; 0.0715 0.6589 0.5501; 0.1872 0.6592 0.3117; 0.0641 0.6625 0.0640; 0.1187 0.3937 0.8788; 0.1333 0.4023 0.6305; 0.1263 0.4017 0.3827; 0.1383 0.4028 0.1243; 0.1822 0.1583 0.8191; 0.0663 0.1807 0.5689; 0.1848 0.1491 0.3343; 0.0720 0.1749 0.0610"}}, "run_times": ["one phase's search with PET-MAD, and its r²SCAN+rVV10 relaxations in our DFT code, 6 runs (96 atoms): 173 to 699 s each on 8 vCPUs (AMD EPYC).", "r²SCAN+rVV10 relaxations and responses to fields and strains, for 2 phases, in our DFT code (96 atoms): 2,650 s on 16 vCPUs (AMD EPYC).", "the phases relaxed again in r²SCAN, in our DFT code, with steps from PET-MAD (96 atoms): 241 s on 8 vCPUs (AMD EPYC).", "r²SCAN relaxations and responses to fields and strains, for 2 phases, in our DFT code (96 atoms): 1,381 s on 16 vCPUs (AMD EPYC).", "the phases relaxed again in PBEsol, in our DFT code, with steps from PET-MAD (96 atoms): 120 s on 8 vCPUs (AMD EPYC).", "PBEsol relaxations and responses to fields and strains, for 2 phases, in our DFT code (96 atoms): 1,533 s on 16 vCPUs (AMD EPYC).", "the phases relaxed again in LDA, in our DFT code, with steps from PET-MAD (96 atoms): 112 s on 8 vCPUs (AMD EPYC).", "LDA relaxations and responses to fields and strains, for 2 phases, in our DFT code (96 atoms): 1,184 s on 16 vCPUs (AMD EPYC).", "HSE06 relaxations and responses to fields and strains, for 2 phases, in our DFT code (96 atoms): 416 s on one H200."]}